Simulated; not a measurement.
{"formula": "Zr5NbRh4", "space_group": "P4/mmm", "property": "optical response and colour of a metal", "method": {"name": "r²SCAN", "program": "dft", "known_error": "In our tests on 21 metals, its reflectance near 633 nm missed the measured one by 4 percentage points in the median, but by 19 to 28 in copper, TiN and AuAl₂, and in an earlier test by 38 in VN."}, "notes": ["The spectrum is that of independent particles, without local fields or spin–orbit coupling. The free electrons' damping isn't calculated, but taken as 0.1 eV. The transitions between bands are smeared by 0.1 eV, and their lifetimes, which would smooth peaks and dips, are left out.", "A reflectance is a flat surface's at normal incidence, and the colour is that of its mirror reflection in daylight. They and ε are means over polarisations. The film is free-standing and has that mean ε, and the sunlight is AM1.5G. The sphere is far smaller than the wavelength, and a value for a range is a mean over photon energy. The dip is the lowest clear local minimum from 390 to 750 nm, and its place is only rough.", "The lowest plasmon is taken as the first energy at which ε₁ rises through zero with an ε₂ under 2, or under 5 if that zero is sharp. The strongest peak of energy loss can lie far higher. Over 8 eV ε₁ often grazes zero, so the plasmon can be many eV wide, and another zero could have counted. Its energy hasn't been tested against measurement."], "values": {"unscreened_plasma_energy_of_free_electrons_eV": 4.49, "least_unscreened_plasma_energy_over_polarisations_eV": 2.64, "polarisation_of_plasmon_and_onset": "across c", "lowest_plasmon_eV": 11.6, "interband_onset_eV": null, "reflectance_percent": {"450 nm": 42, "550 nm": 54, "633 nm": 60, "650 nm": 62}, "permittivity_at_633_nm": {"ε1": -6.4, "ε2": 17}, "dip_in_reflectance": {"wavelength_nm": 450, "reflectance_percent": 42}, "interband_ε2": {"0.5 eV": 90, "0.75 eV": 63, "1 eV": 42, "1.25 eV": 31, "1.5 eV": 26, "2 eV": 16, "3 eV": 13, "5 eV": 13}, "plasmonic_quality_−ε1/ε2_at_633_nm": 0.38, "colour_CIELAB": {"L*": 78, "a*": 2, "b*": 11, "C*": 11}, "sunlight_absorbed_by_an_opaque_piece_percent": 37, "daylight_through_a_10_nm_film_percent": 29, "width_of_hyperbolic_range_eV": 0.0, "absorption_of_a_small_sphere_in_water_um2_per_um3": {"400 to 700 nm": 17, "700 to 1350 nm": 4.4}, "mean_interband_ε2_from_800_to_2500_nm": 47}, "structure": {"cell": {"a": 3.336, "c": 16.301}, "sites": [["Zr", "1a", 0, 0, 0], ["Zr", "2g", 0, 0, 0.1954], ["Zr", "2g", 0, 0, 0.3928], ["Nb", "1d", 0.5, 0.5, 0.5], ["Rh", "2h", 0.5, 0.5, 0.0974], ["Rh", "2h", 0.5, 0.5, 0.2884]], "relaxed_in": "r²SCAN", "starting_structure": "a calculated one from the Alexandria database"}, "ground_state": {"method": "r²SCAN", "program": "dft", "energy_above_hull_meV_per_atom": 56, "magnetic_order": "none"}, "notes_on_the_results": {"notes": ["The free electrons' plasma energy is 4.49 eV (5.2 across c and 2.6 along c). The plasmon is given for light polarised across c, where the crystal conducts best. That polarisation's ε₁ first rises through zero at 2.55 eV, but with an ε₂ of 11 that is too damped to count as a plasmon. The lowest zero that is sharp, or has little loss, is the plasmon at 11.60 eV.", "Up to 8 eV, the mean ε₂ of the transitions between bands has a local peak of 19 at 4.1 eV. For light polarised across c, the ε₂ of the transitions between bands is already over 1 at 0.3 eV, the lowest energy that is looked at, so no onset is given. A clear window, in which it stays under 1 just above the plasmon, is looked for only where the plasmon lies under 5 eV.", "The absorption of a small sphere of it in water has no strong, clear peak between 0.5 and 5 eV, but rises to 43 μm² per μm³ by 5 eV. The sphere's plasmon needs ε₁ near −3.5 and a small ε₂.", "From 4.03 eV to 4.15 eV, ε₁ is negative for one polarisation and positive for another. But to count as hyperbolic it has to be larger in size than ε₂ in both, and no such range is 0.05 eV wide. Within that stretch it comes nearest at 4.08 eV, where ε is 1.5 + 19i across c and −1.8 + 21i along c."]}, "run_times": {"this_property": ["r²SCAN single point with independent-particle optics (10 atoms, 324 k-points, 162-point k-mesh for the optics, 178 bands, k·p interpolation between the k-points): 2.3 min on 4 vCPUs (AMD EPYC)."]}}